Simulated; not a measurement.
{"formula": "SrNiRuP2", "space_group": "I-4m2", "property": "electric field gradients and quadrupole couplings", "method": {"name": "r²SCAN", "program": "our DFT code", "known_error": "In our tests on 74 crystals, none a known magnet or with a U, 83 quadrupole couplings lay typically 10% from the measured ones, but small ones can be far off, and in four salts with nearly degenerate d orbitals Fe's Mössbauer splittings were mostly 1.6 to 3 times too large."}, "notes": ["The gradients are for atoms at rest. Vzz is the tensor's principal value of largest size. A coupling is the size of eQVzz/h, for the isotope's tabulated quadrupole moment Q (Stone, IAEA, INDC(NDS)-0833, 2021).", "The gradient at Ni is less sure than the known error says. In our repeats of gradients over 0.3 × 10²¹ V/m² that passed our other checks, our DFT code's and VASP's sizes differed by over a quarter at 17 of 48 sites of Ni and 12 of 44 of Ir, against 4% of all others.", "The gradients are those of the magnetic state, whose order, uneven filling of the orbitals or slight distortion can give a site a gradient or an asymmetry that the structure's symmetry forbids. Where it makes a site's atoms differ, the largest is given. An NQR line leaves out the hyperfine field of that order, which would split it."], "caution": "Some of these results are doubtful; see the notes after them.", "structure": {"cell": {"a": 3.858, "c": 11.897}, "sites": [["Sr", "2a", 0, 0, 0], ["Ni", "2c", 0, 0.5, 0.25], ["Ru", "2d", 0, 0.5, 0.75], ["P", "4e", 0, 0, 0.3533]], "relaxed_in": "r²SCAN", "starting_structure": "a calculated one from the Alexandria database"}, "values": {"sites": {"Sr": {"Vzz_1e21_V_per_m2": -2.46, "asymmetry": 0.0, "isotope": "87Sr", "quadrupole_coupling_size_MHz": 18.1, "highest_NQR_line_MHz": 3.02}, "Ni": {"Vzz_1e21_V_per_m2": 0.04}, "Ru": {"Vzz_1e21_V_per_m2": -0.73, "asymmetry": 0.0, "isotope": "101Ru", "quadrupole_coupling_size_MHz": 8.08, "highest_NQR_line_MHz": 2.43}, "P": {"Vzz_1e21_V_per_m2": 1.79, "asymmetry": 0.32}}}, "ground_state": {"method": "r²SCAN", "program": "our DFT code", "energy_above_hull_meV_per_atom": 44, "magnetic_order": "ferromagnetic", "kind_of_order_is_decided_in_this_method": false}, "notes_on_the_results": {"notes": ["At Ni, a coarser mesh of k-points changes the gradient by 20%.", "By Löwdin's projections, Ni's d orbitals hold 8.84 electrons, and dxy + dx²−y² − (dxz + dyz)/2 − dz² is −0.12, with z along the axis of Vzz. These counts move charge from anions to cations, so they compare only between sites with like neighbours, and to about 0.03 electron. A positive imbalance makes Vzz more positive, but uneven p orbitals, which aren't counted, often outweigh it.", "At Sr, Ru and P, a coarser mesh of k-points may change the gradient by up to a quarter, or by 0.04 × 10²¹ V/m² where it is small.", "At Ni the asymmetry comes out as 0.00, with Vzz along c, and 61Ni's coupling and highest NQR line as 0.149 and 0.074 MHz. Only Vzz is given as a value, and it shows only that the gradient is near zero, since in a metal so small a one may be mostly the k-mesh's noise.", "The remaining notes are on the crystal's structure and ground state.", "The magnetic order is undecided, since the lowest states are too close to rank with confidence. DFT often gives a metal weak moments that the real one lacks, so this one's may not be real."]}, "run_times": {"this_property": ["Our DFT code, r²SCAN single point with electric field gradients (5 atoms, 4,608 k-points, spin-polarised): 50 s on 16 vCPUs (AMD EPYC).", "Our DFT code, r²SCAN single point with electric field gradients (5 atoms, 2,304 k-points, spin-polarised): 70 s on 4 vCPUs (AMD EPYC).", "Our DFT code, r²SCAN single point (5 atoms, 972 k-points, spin-polarised): 48 s on 4 vCPUs (AMD EPYC).", "Together these used 21 vCPU-minutes."]}}